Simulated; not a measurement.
{"formula": "Ac3MnGa2O9", "space_group": "C2/m", "property": "magnetic ordering temperature, exchange couplings and magnons", "method": {"name": "r²SCAN+U (U = 1.7 eV on Mn) fit to collinear orders' energies, with a classical Monte Carlo", "program": "The DFT code and UppASD 6.0.2", "known_error": "On oxides and fluorides with a U it was mostly too low, and came within a quarter of the measured ordering temperature for 7 of 9 in our first test but only 1 of 11 in a second, where it gave 0.1 to 2 times the measured one, and it was far too high for a ferromagnetic iodide."}, "notes": ["These values belong to the calculated collinear order, which may well not be the real one, and another order would have others.", "The couplings are from the energies of collinear orders, with the relaxed crystal held. 10 runs were made, in cells of up to 30 atoms. The k-meshes have 48 to 60 points.", "They are fitted to E = −Σ J e·e over pairs of unit vectors, so a positive J favours parallel spins. There are 5 couplings, out to 8.8 Å, which take in those of longer bonds. They have as many terms as there are energies, so nothing tests the fit.", "The Curie–Weiss temperature is much rougher than an ordering temperature, and can have the wrong sign where couplings compete.", "A coupling's neighbours are the number of such pairs that an atom of its first site has, on average.", "With the same couplings, quantum spins S would have mean-field and Curie–Weiss temperatures (S + 1)/S times as large as these classical ones.", "With a U the couplings and magnons may still be too strong. Classical spins order too low, which can hide that in the temperature.", "The values leave out spin–orbit coupling.", "The remaining notes are on the crystal's structure and ground state.", "In our tests on oxides, the gap in r²SCAN with a U missed measured ones by 0.5 eV on average, and was about as often too wide as too narrow.", "r²SCAN+U can choose the wrong magnetic order, or give one to a crystal that really has none.", "With a U, an order of the d orbitals can distort a crystal far more than it really does."], "caution": "Some of these results are doubtful; see the notes after them.", "structure": {"cell": {"a": 9.794, "b": 5.549, "c": 6.854, "beta": 91.24}, "sites": [["Mn", "2a", 0, 0, 0], ["Ga", "4i", 0.3362, 0, 0.6653], ["Ac", "2c", 0, 0, 0.5], ["Ac", "4i", 0.3322, 0, 0.1673], ["O", "2d", 0, 0.5, 0.5], ["O", "4f", 0.25, 0.25, 0.5], ["O", "4i", 0.1852, 0, 0.8394], ["O", "8j", 0.072, 0.2463, 0.1724]], "relaxed_in": "r²SCAN+U (U = 1.7 eV on Mn)", "starting_structure": "a calculated one from the Alexandria database"}, "values": {"curie_temperature_K": 18, "mean_field_temperature_K": 41, "curie_weiss_temperature_K": 41, "model_keeps_the_order": true, "magnon_bandwidth_meV": 12, "spin_wave_stiffness_meV_Å2": 9.3, "exchange_stiffness_pJ_per_m": 0.08, "mean_spins_with_what_they_induce_μB": {"Mn": 4.0}, "chief_couplings": [{"pair": "Mn–Mn", "distance_Å": 5.55, "neighbours": 2, "J_meV": -0.93}, {"pair": "Mn–Mn", "distance_Å": 5.63, "neighbours": 4, "J_meV": 3.11}, {"pair": "Mn–Mn", "distance_Å": 6.85, "neighbours": 2, "J_meV": -0.25}, {"pair": "Mn–Mn", "distance_Å": 8.79, "neighbours": 4, "J_meV": 0.01}, {"pair": "Mn–Mn", "distance_Å": 8.82, "neighbours": 4, "J_meV": 0.13}]}, "ground_state": {"method": "r²SCAN+U", "program": "dft", "energy_above_hull_meV_per_atom": 19, "magnetic_order": "ferromagnetic", "kind_of_order_is_decided_in_this_method": false}, "notes_on_the_results": {"notes": ["All of one atom's couplings add up to: Mn +10.6 meV.", "In the model this order is stable against every small turn, so no spiral, canting or other order lies lower.", "In one direction its order has next to no stiffness, since its layers or chains are hardly coupled or since couplings cancel, and a lone layer or chain of such spins never quite orders. So the Monte Carlo's figure is only an estimate: the temperature at which the order spreads across the finite sample that was simulated, or across one of its layers. Whether and where the real crystal orders would depend on its anisotropy and on quantum fluctuations, which are left out.", "The magnons are from linear spin-wave theory without anisotropy. Their stiffness is the geometric mean of three principal values that run from 0.79 to 75 meV Å².", "The remaining notes are on the crystal's structure and ground state.", "The crystal's relaxation began in space group P-3m1 with 15 atoms in the primitive cell, and didn't keep that symmetry.", "The magnetic order is undecided, since the lowest states are too close to rank with confidence.", "The gap depends on the order: in r²SCAN+U and on the same k-points, another state, with opposed spins and no net moment, has a gap that is 0.30 eV wider."]}, "run_times": {"this_property": ["r²SCAN+U single point, 10 runs (30 atoms, spin-polarised): from 21 s (48 k-points) to 87 s (60 k-points) on 16 vCPUs, summing to 9.1 min.", "UppASD, classical Heisenberg Monte Carlo temperature scan with the model's ground state and spin waves (1 spin and 8 couplings per cell, supercells of some thousands of spins): 25 s on 16 vCPUs (AMD EPYC).", "Together these used 2.5 vCPU-hours."]}}